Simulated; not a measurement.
{"formula": "MgInGaO4", "space_group": "Imma", "property": "effective masses", "method": {"name": "r²SCAN without spin–orbit coupling or phonons, as the bare bands' conductivity masses, averaged over each edge's carriers at 300 K", "program": "The DFT code and BoltzTraP2 26.3.1", "known_error": "In our tests against HSE06 with spin–orbit coupling, r²SCAN's mean masses were 8% off for the electrons of 12 semiconductors and 13% off for the holes of nine, which were mostly too light."}, "notes": ["A carrier's mass is the harmonic mean over directions.", "The distance to the next band is the least at one k-point, among the states within 0.1 eV of the edge.", "The remaining notes are on the crystal's structure and ground state.", "The gap in r²SCAN is typically 20 to 30% too narrow, by our tests."], "values": {"electron_mass_mₑ": 0.27, "electron_masses_by_direction_mₑ": {"along a": 0.27, "along c": 0.27, "along b": 0.28}, "electron_density_of_states_mass_mₑ": 0.27, "effective_density_of_conduction_states_at_300_K_per_cm3": 3.5e+18, "conduction_bottom_at": "Γ", "distance_to_the_next_conduction_band_eV": 2.51, "hole_mass_mₑ": 1.9, "hole_masses_by_direction_mₑ": {"along c": 1.1, "along b": 2.6, "along a": 3.2}, "hole_density_of_states_mass_mₑ": 1.9, "effective_density_of_valence_states_at_300_K_per_cm3": 6.6e+19, "valence_top_at": "Γ", "distance_to_the_next_valence_band_eV": 0.05}, "structure": {"cell": {"a": 6.024, "b": 6.141, "c": 8.542}, "sites": [["Mg", "4c", 0.25, 0.25, 0.25], ["In", "4a", 0, 0, 0], ["Ga", "4e", 0, 0.25, 0.6297], ["O", "8h", 0, 0.0083, 0.2512], ["O", "8i", 0.2487, 0.25, 0.4946]], "relaxed_in": "r²SCAN", "starting_structure": "a calculated one from the Alexandria database"}, "ground_state": {"method": "r²SCAN", "program": "dft", "energy_above_hull_meV_per_atom": 41, "magnetic_order": "none"}, "run_times": {"this_property": ["r²SCAN single point with band energies, 2 runs (14 atoms, 4×4×4 k-mesh): 12 s (bands at 64 k-points) and 14 s (bands at 86 k-points) on 4 vCPUs (AMD EPYC).", "r²SCAN single point with band energies, 4 runs (14 atoms, 4×4×4 k-mesh): from 9 s (bands at 278 k-points) to 11 s (bands at 320 k-points) on 16 vCPUs (AMD EPYC), summing to 39 s.", "BoltzTraP2, band interpolation and Boltzmann transport (14 atoms, 7 bands, 662 irreducible k-points): 41 s on 4 vCPUs (AMD EPYC).", "Together these used 15 vCPU-minutes."]}}